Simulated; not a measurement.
{"formula": "Ba3Zr2S7", "space_group": "P4_2/mnm", "property": "the gap in a hybrid made for molecules, with unscreened exchange at long range", "method": {"name": "a long-range corrected hybrid, starting from the crystal as relaxed in r²SCAN+rVV10", "program": "dft", "settings": {"hybrid": "LC-wPBE"}, "run_in": "LC-ωPBE", "as_run": ["The DFT code calculated the crystal as relaxed in r²SCAN+rVV10, with no atom moved, in LC-ωPBE, which has no exact exchange at short range and 100% at long range, on PBE."], "in_general": "CAM-B3LYP (Yanai et al., 2004) and LC-ωPBE (Vydrov and Scuseria, 2006) lack a crystal's screening. Spin–orbit coupling and zero-point motion are left out. Allowing for those, in our tests CAM-B3LYP's gaps were 1 to 3 eV too wide in semiconductors and main-group oxides, and LC-ωPBE's 4 to 5, reaching 5 and 7 with partly filled d shells. CAM-B3LYP was within about 1 eV in alkali halides and alkaline-earth fluorides. The DFT code gives the levels and the moments. Our own scripts find the band edges, taking levels between the k-mesh's points from a like hybrid of shorter range."}, "notes": ["The DFT code calculated the crystal as relaxed in r²SCAN+rVV10, with no atom moved, in LC-ωPBE, which has no exact exchange at short range and 100% at long range, on PBE."], "values": {"band_gap_by_LC-ωPBE_in_eV": 6.22}, "structure": {"cell": {"a": 7.094, "c": 25.373}, "sites": [["Ba", "4f", 0.2455, 0.2455, 0], ["Ba", "8j", 0.2624, 0.2624, 0.1813], ["Zr", "8j", 0.2506, 0.2506, 0.4002], ["S", "4e", 0, 0, 0.1111], ["S", "4e", 0, 0, 0.4176], ["S", "4g", 0.2087, 0.7913, 0], ["S", "8h", 0, 0.5, 0.0956], ["S", "8j", 0.2174, 0.2174, 0.3019]], "relaxed_in": "r²SCAN+rVV10", "starting_structure": "a measured one from the Crystallography Open Database"}, "notes_on_the_results": {"notes": ["Band gap (LC-ωPBE): 6.22 eV, indirect, from A to Γ. The least direct gap is 6.25 eV, at Γ. r²SCAN+rVV10's own gap is 1.09 eV, from M to Γ, and its least direct gap is 1.17 eV."]}, "run_times": {"this_calculation": ["LC-ωPBE single point (48 atoms, 9 k-points): 4.0 min on 32 vCPUs (Intel Xeon).", "The DFT code, double-range-separated hybrid single point with band energies (48 atoms, 9 k-points, bands at 6 k-points): 11 min on 32 vCPUs (Intel Xeon).", "Together these used 7.8 vCPU-hours."]}}